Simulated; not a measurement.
{"formula": "KNaTeO3·3H2O", "space_group": "P31c", "property": "Seebeck coefficient against doping and temperature", "of": {"carriers": "holes"}, "method": {"name": "Boltzmann equation at a constant relaxation time, on HSE06's bands with spin–orbit coupling, as our own script fitted them to its levels and r²SCAN's", "program": "The DFT code and BoltzTraP2 26.3.1", "known_error": "In our only tests with gaps over 1 eV in r²SCAN, on three oxides and TiCoSb, whose gaps reach 2.2 eV, it fell short of all 14 measured coefficients, typically by a third. Our checks add no k-points between the lines that a note describes, so a value can occasionally be off by several times what they show, above all where many bands cross near an edge, as in a supercell."}, "notes": ["Each mass is that of one parabolic band with as many holes and the same conductivity or Seebeck coefficient.", "While one sign of carrier conducts, the coefficient depends on how the relaxation time changes with energy, and not on its length. The second set of values has scattering in proportion to the density of states, which in doped crystals missed measurements by more, nearly always falling short, and sometimes had the wrong sign.", "Doping only moves the Fermi level in the static crystal's bands, which is crude at 10²¹ per cm³. Phonon drag and polarons are left out, and whether the crystal can be so doped or so heated isn't calculated.", "The remaining notes are on the crystal's structure and ground state.", "The gap in r²SCAN is typically 20 to 30% too narrow, by our tests."], "caution": "Some of these results are doubtful; see the notes after them.", "structure": {"cell": {"a": 6.518, "c": 8.863}, "sites": [["K", "2b", "1/3", "2/3", 0], ["Na", "2b", "1/3", "2/3", 0.4283], ["H", "6c", 0.0232, 0.4319, 0.707], ["H", "6c", 0.0565, 0.6829, 0.6971], ["Te", "2a", 0, 0, 0.4694], ["O", "6c", 0.0049, 0.5491, 0.2648], ["O", "6c", 0.0937, 0.2888, 0.5657]], "relaxed_in": "r²SCAN", "starting_structure": "a measured one from the Crystallography Open Database"}, "values": {"net_doping_per_cm3": [1e+18, 1e+19, 1e+20, 1e+21], "seebeck_coefficient_microvolt_per_K": {"300 K": [749, 551, 352, 148], "600 K": [782, 584, 385, 180], "900 K": [798, 599, 400, 196]}, "seebeck_coefficient_with_scattering_by_density_of_states_microvolt_per_K": {"300 K": [784, 585, 387, 187], "600 K": [820, 621, 422, 216], "900 K": [830, 631, 432, 226]}, "seebeck_coefficient_by_axis_microvolt_per_K": {"a": {"300 K": [712, 514, 315, 116], "600 K": [759, 561, 362, 162], "900 K": [788, 590, 391, null]}, "c": {"300 K": [752, 554, 355, 150], "600 K": [784, 585, 386, 181], "900 K": [798, 600, 400, 196]}}, "conductivity_over_relaxation_time_1e18_per_ohm_m_s": {"300 K": [0.0071, 0.071, 0.7, 6.9], "600 K": [0.0068, 0.068, 0.68, 6.7], "900 K": [0.0065, 0.065, 0.65, 6.4]}, "conductivity_over_relaxation_time_by_axis_1e18_per_ohm_m_s": {"a": {"300 K": [0.00072, 0.0072, 0.07, 0.58], "600 K": [0.00054, 0.0054, 0.053, 0.48], "900 K": [0.00048, 0.0048, 0.047, null]}, "c": {"300 K": [0.02, 0.2, 2.0, 20], "600 K": [0.019, 0.19, 1.9, 19], "900 K": [0.018, 0.18, 1.8, 18]}}, "fermi_level_below_the_valence_band_top_eV": {"300 K": [-0.17, -0.11, -0.05, 0.02], "600 K": [-0.38, -0.26, -0.14, 0.0], "900 K": [-0.59, -0.41, -0.23, -0.03]}, "conductivity_mass_in_electron_masses": {"300 K": [4.0, 4.0, 4.0, 4.1], "600 K": [4.2, 4.2, 4.2, 4.2], "900 K": [4.3, 4.3, 4.4, 4.4]}, "seebeck_mass_in_electron_masses": {"300 K": [7.3, 7.2, 7.1, 6.0], "600 K": [4.7, 4.7, 4.6, 4.0], "900 K": [3.5, 3.5, 3.5, 3.1]}, "highest_power_factor_over_relaxation_time_1e10_W_per_m_K2_s": {"300 K": 16, "600 K": 22, "900 K": 24}, "doping_at_that_power_factor_per_cm3": {"300 K": 7e+20, "600 K": 9e+20, "900 K": 1e+21}, "seebeck_coefficient_at_that_power_factor_microvolt_per_K": {"300 K": 183, "600 K": 188, "900 K": 196}, "gap_of_these_bands_eV": 5.43}, "ground_state": {"method": "r²SCAN", "program": "dft", "energy_above_hull_meV_per_atom": 0, "magnetic_order": "none"}, "notes_on_the_results": {"notes": ["The bands are r²SCAN's, corrected by a fit to HSE06's own levels at 36 k-points. Near the edges the fit misses a point that is left out of it by about 1 meV, on average.", "The bands have a gap of 5.43 eV, against a gap of 4.54 eV in r²SCAN with spin–orbit coupling.", "Within 0.3 eV of their top, the valence bands have maxima at a point near k = (0.67, −0.33, 0.08) (2 valleys). Here k is in the reciprocal axes of the conventional cell. Valleys with a barrier of under 15 meV between them count as one. Where two bands cross, the interpolation can make the crossing look like a valley.", "The sums count the calculated bands' states within 1.2 eV of the band edges, with BoltzTraP2's limit on the Fermi function's argument (fd._FD_XMAX) set to 60. For the second set, our script finds the mean squared velocity at each energy in bins of 0.005 meV, on up to eight randomly shifted k-meshes.", "BoltzTraP2 interpolated the bands from 518 k-points that symmetry leaves distinct, and misses further points near the edges by about 1 meV. The crystal's lattice planes lie up to 8.9 Å apart, so each k-point near a band edge was put on a line of 16 across the zone, at right angles to those planes. As a check, the sums were repeated with lines of half as many, and with a Fourier series that is smoother from one line to the next, each time with other random shifts. That changes the given tables of Seebeck coefficients and conductivities by 5% or less, with a coefficient's size taken as at least 86 μV/K and at most 500. Any that it changes by over 5%, or doesn't give, is null, as is an axis's coefficient wherever its conductivity is. So is any mass or power factor that rests on one, or itself changes by over 10%, or whose best doping isn't settled.", "The values without an axis are for grains of all orientations side by side. It can conduct under 5% as well in the plane of a and b as it does at best, so the coefficient there is of little use.", "The highest power factor is sought among the dopings of 10¹⁷ to 10²¹ per cm³ that give the coefficient the carriers' own sign, and leave the Fermi level within 0.5 eV of the gap. At 900 K it is still rising at one of those limits."]}, "run_times": {"this_property": ["r²SCAN+SOC single point with band energies, 4 runs (30 atoms, 24 k-points): from 17 s (bands at 16 k-points) to 62 s (bands at 78 k-points) on 16 vCPUs, summing to 2.1 min.", "Gaussian-process model of a hybrid's correction to the bands, 3 runs: 1 to 2 s each on 4 vCPUs (Intel Xeon), summing to 4 s.", "HSE06+SOC single point with band energies, 3 runs (30 atoms, 18 k-points, light settings): from 2.3 min (bands at 9 k-points) to 3.3 min (bands at 12 k-points) on 32 vCPUs, summing to 8.1 min.", "r²SCAN+SOC single point with band energies, 5 runs (30 atoms, 24 k-points, bands at 87 k-points): 3.3 to 8.6 min each on 16 vCPUs (Intel Xeon), summing to 23 min.", "BoltzTraP2, band interpolation and Boltzmann transport, 3 runs (30 atoms, 24 bands): from 26 s (518 irreducible k-points) to 46 s (262 irreducible k-points) on 4 vCPUs (AMD EPYC), summing to 1.8 min.", "BoltzTraP2, band interpolation and search for valleys (30 atoms, 24 bands, 89 irreducible k-points): 3 s on 4 vCPUs (AMD EPYC).", "Together these used 11 vCPU-hours."]}}